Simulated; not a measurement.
{"formula": "GeSiS4", "space_group": "I-4", "property": "vacancy", "of": {"defect": "Si vacancy", "charge": 0}, "method": {"name": "r²SCAN supercell, relaxed in a fixed cell", "program": "dft", "known_error": "In 25 pure metals the vacancy's energy was 0.3 eV from the measured one on average and up to 1.1 eV off, and five vacancies other than O's in compounds with a gap were 0.2 to 1.1 eV too low; no alloy or metallic compound was checked, and of magnetic compounds only two oxides, whose O vacancies were 0.3 and 0.9 eV too high."}, "notes": ["It is in a supercell of 60 atoms that repeats every 10.5 Å.", "In the compound the chemical potential of Si is at most its element's, and wherever it is lower, the vacancy costs less by as much.", "Only the neutral defect was calculated, though in a crystal with a gap a charged one may cost less.", "The remaining notes are on the crystal's structure and ground state.", "The gap in r²SCAN is typically 20 to 30% too narrow, by our tests."], "caution": "Some of these results are doubtful; see the notes after them.", "values": {"formation_energy_with_its_atom_put_in_its_element_eV": 4.44, "element_as": "Si (space group Fd-3m)", "change_of_net_moment_muB": 0.0}, "structure": {"cell": {"a": 5.616, "c": 8.853}, "sites": [["Ge", "2a", 0, 0, 0], ["Si", "2c", 0, 0.5, 0.25], ["S", "8g", 0.223, 0.2591, 0.1288]], "relaxed_in": "r²SCAN", "starting_structure": "a calculated one from the Alexandria database"}, "ground_state": {"method": "r²SCAN", "program": "dft", "energy_above_hull_meV_per_atom": 9, "magnetic_order": "none"}, "notes_on_the_results": {"notes": ["With no atom moved, it would take 8.05 eV in a run without spin, and perhaps far less with spin.", "Relaxing moves the nearest atoms: 4 S by 0.33 to 0.43 Å inwards. That counts only the distance from the site, and the whole move is up to 0.92 Å. The distances that shorten by 0.4 Å or more, to under 3.6 Å, are 2 S–S from 3.69 to 2.09 Å, 4 S–S from 3.70 to 3.15 Å and 4 Ge–S from 4.49 to 3.44 Å.", "The crystal's gap in r²SCAN is 2.79 eV, and the vacancy leaves 2.0 electrons in it, about 0.5 eV above the valence band. Further filled levels lie up to about 0.3 eV above the valence band.", "A learned potential (PET-OMat) gave DFT its first guess. It also pushed the atoms around this vacancy to look for other minima, and the lowest that it reached in that way led DFT to a higher form. From the undistorted crystal, DFT reached the same energy. Five further starting structures for DFT had a new bond or two between the vacancy's anions, or one anion moved into the empty site. Those gave no clearly lower form. Also relaxed: the same site from a pushed guess, 0.32 eV higher (its largest move is S's 2.19 Å, its shortest new contact is S–S at 2.08 Å and its highest filled level lies about 0.9 eV above the valence band); the same site from a starting structure with bonded anions, 0.32 eV higher (its largest move is S's 1.35 Å, its shortest new contact is S–S at 2.06 Å and its highest filled level lies about 0.6 eV above the valence band)."]}, "run_times": {"this_property": ["The learned potential PET-OMat, relaxations of a supercell with a vacancy (59 atoms, 1 defect position): 42 s on 16 vCPUs (AMD EPYC).", "r²SCAN relaxation in a fixed cell, 9 runs (4 k-points): from 13 s (59 atoms, 6 steps) to 56 s (59 atoms, 14 steps) on 16 vCPUs, summing to 4.8 min.", "r²SCAN single point, 18 runs (59 atoms): from 13 s to 40 s (both of those: 4 k-points, spin-polarised) on 16 vCPUs, summing to 7.5 min.", "r²SCAN single point, 2 runs (6 atoms): 4 s (40 k-points) and 11 s (120 k-points) on 4 vCPUs.", "Together these used 3.5 vCPU-hours.", "Its runs, timed or not, include those on the perfect crystal, but not any shared ones behind its element's energy."]}}